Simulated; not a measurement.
{"formula": "HgCrMoF6", "space_group": "P-31c", "property": "relaxed structure and formation energy", "method": {"name": "r²SCAN+U (U = 1 eV on Cr and 2.7 eV on Mo)", "program": "our DFT code", "known_error": "On oxides and halides with a U in our tests, it missed measured formation enthalpies by 0.03 eV per atom and volumes by 1% on average. Its competing phases and elements may have used any of our builds. Put on one zero, their energies agreed within 0.13 meV per atom in nine of ten, but about one magnetic run in fifty ended in another state."}, "notes": ["The values with spin–orbit coupling rest on a further run, with no atom moved and the spins started along c. All the others leave it out. In our tests on six compounds, our DFT code and VASP differed by 0.01 eV per atom on average in the coupling's effect on the formation energy.", "The hull is built from a list of measured and predicted phases of these elements, in the same method. Most of those were relaxed by a learned potential and then loosely by DFT, which in a few left the potential's cell as it was.", "The energies of the metals with a U, and of O₂, F₂ and Cl₂, each have a shift that is fitted to measured formation enthalpies.", "In our tests on fluorides of Cr and Co, the method favoured the metal's higher valence by about 0.2 eV per metal atom, which bears on the energy above the hull.", "Our list of phases has no other structure of this formula, so none was compared.", "The gap in r²SCAN+U may be too narrow, but a U on Mo or W can also open a gap in a crystal that is really a metal.", "r²SCAN+U can choose the wrong magnetic order, or give one to a crystal that really has none."], "caution": "Some of these results are doubtful; see the notes after them.", "structure": {"cell": {"a": 5.387, "c": 15.636}, "sites": [["Hg", "2b", 0, 0, 0], ["Cr", "2c", "1/3", "2/3", 0.25], ["Mo", "2d", "2/3", "1/3", 0.25], ["F", "12i", 0.0212, 0.3735, 0.185]], "relaxed_in": "r²SCAN+U (U = 1 eV on Cr and 2.7 eV on Mo)", "before_relaxation": {"source": "a calculated one from the Alexandria database", "space_group": "P-31c", "cell": {"a": 5.555, "c": 13.723}, "sites": [["Hg", "2b", 0, 0, 0], ["Cr", "2c", "1/3", "2/3", 0.25], ["Mo", "2d", "2/3", "1/3", 0.25], ["F", "12i", 0.0203, 0.378, 0.1749]]}}, "values": {"formation_energy_eV_per_atom": -2.454, "energy_above_hull_meV_per_atom": 147, "band_gap_eV": 2.27, "gap_is_direct": true, "least_direct_gap_eV": 2.27, "density_g_per_cm3": 3.91, "volume_Å3_per_atom": 21.83, "magnetic_order": "ferromagnetic", "kind_of_order_is_decided_in_this_method": false, "net_moment_μB_per_formula_unit": 6.0, "formation_energy_with_spin_orbit_eV_per_atom": -2.443, "band_gap_with_spin_orbit_eV": 2.28, "dimensions_of_bonding": 2, "is_polar": false, "nearest_neighbours_Å": {"Cr–F": 1.92, "Mo–F": 2.08, "Hg–F": 3.49}, "neighbours": {"Hg": "6 F at 3.49 Å", "Cr": "6 F at 1.92 Å [CrF₆ octahedron, angles 82 to 95°]", "Mo": "6 F at 2.08 Å [MoF₆ octahedron, angles 74 to 98°]", "F": "1 Cr at 1.92 Å, 1 Mo at 2.08 Å (Cr–F–Mo 102°) and 1 Hg at 3.49 Å"}, "shortest_distances_of_other_pairs_Å": {"Cr–Mo": 3.11}, "lowest_mixture_of_other_formulas": [{"formula": "CrMoF6", "space_group": "R-3", "share_of_atoms": 0.889, "formation_energy_eV_per_atom": -2.925, "structure_is_from": "the Materials Project"}, {"formula": "Hg", "share_of_atoms": 0.111}], "energy_above_that_mixture_meV_per_atom": 147}, "notes_on_the_results": {"notes": ["DFT reaches this structure both by itself and after a learned potential has taken the relaxation's first steps. No distortion of lower symmetry was looked for, except any that an order of spins or orbitals brings, so the crystal may be unstable against one.", "Through its 6 F, Hg shares corners with 6 Cr and 6 Mo. Through its 6 F, Cr shares edges with 3 Mo, and corners with 6 Hg. Through its 6 F, Mo shares edges with 3 Cr, and corners with 6 Hg.", "The strongest bonds, judged by their lengths, form layers and single Hg atoms, and the shortest contact between those is Hg–F at 3.49 Å.", "The formation energy is relative to solid Hg, Cr's fitted energy, Mo's fitted energy and F₂'s fitted energy.", "The magnetic order is undecided, since the lowest states are too close to rank with confidence.", "Occupations of the d shells' natural orbitals, out of 1 for each spin, with U = 1 eV on Cr and 2.7 eV on Mo: Cr, majority 0.97 × 3, 0.25 × 2 and minority 0.19 × 2, 0.09 × 2, 0.08; Mo, majority 0.98 × 3, 0.23 × 2 and minority 0.20 × 2, 0.09 × 2, 0.07.", "The band gap is direct, at a point near k = (0.66, −0.33, 0.31). Both edges of the gap belong to the majority spin. Here k is in the reciprocal axes of the conventional cell."]}, "run_times": {"relaxation_and_ground_state": ["The learned potential PET-OMat, first guess at the structure, which DFT may not use (18 atoms): 14 s on 4 vCPUs (Intel Xeon).", "Our DFT code, r²SCAN+U single point, 9 runs (18 atoms, spin-polarised): from 23 s to 37 s (both of those: 48 k-points, light settings) on 4 vCPUs (Intel Xeon), summing to 4.5 min.", "Our DFT code, r²SCAN+U single point, 15 runs (spin-polarised, light settings): from 7 s (36 atoms, 25 k-points) to 58 s (72 atoms, 12 k-points) on 16 vCPUs, summing to 6.6 min.", "Our DFT code, r²SCAN+U relaxation, 7 runs (18 atoms, spin-polarised): from 9 s (32 k-points, 2 steps) to 43 s (32 k-points, 8 steps) on 16 vCPUs (Intel Xeon), summing to 2.6 min.", "Our DFT code, r²SCAN+U single point (18 atoms, 48 k-points, light settings): 34 s on 4 vCPUs (Intel Xeon).", "Our DFT code, r²SCAN+U single point (18 atoms, 48 k-points, light settings): 37 s on 16 vCPUs (Intel Xeon).", "Our DFT code, r²SCAN+U single point with band energies, 4 runs (18 atoms, spin-polarised): from 6 s (32 k-points, bands at 13 k-points) to 36 s (96 k-points, bands at 25 k-points) on 16 vCPUs, summing to 89 s.", "Our DFT code, r²SCAN+U+SOC single point with band energies (18 atoms, 32 k-points, bands at 13 k-points): 39 s on 16 vCPUs (Intel Xeon).", "Together these used 3.5 vCPU-hours."]}}